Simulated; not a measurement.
{"formula": "Li2Fe(SO4)2", "space_group": "P2_1/c", "property": "lattice thermal conductivity", "of": {"temperature_K": 600}, "method": {"name": "the phonons' Boltzmann equation with three-phonon, four-phonon and isotope scattering but none by spins, and wave-like tunnelling between branches, on forces from r²SCAN+U", "program": "The DFT code, phono3py 4.13 and FourPhonon 1.3, with our own scripts for the force constants", "known_error": "In our tests near 300 K, some in PBEsol, crystals that were too anharmonic for this method or had imaginary modes came out at 0.3 to 4 times the measured value."}, "notes": ["The crystal is taken as perfectly ordered, and any mixing of its elements on one kind of site, as in a solid solution, would usually lower the conductivity, and greatly if their masses differ widely.", "The forces are those of the antiferromagnetic state that was calculated, at 0 K. Heat that the spins carry is left out, and so is their scattering of phonons. That scattering would lower the lattice's part, above all where the spins are disordered. In our test at 300 K, MnF₂, MnO and MnTe, and NiO and Fe₂O₃ with a U, came out at 0.7 to 1.4 times their measured conductivities, but Cr₂O₃ at 3.4 times.", "An element's sites are numbered in the order in which the structure lists them.", "Wavevectors q are in the reciprocal axes of the conventional cell.", "The remaining notes are on the crystal's structure and ground state.", "In our tests on oxides, the gap in r²SCAN with a U missed measured ones by 0.5 eV on average, and was about as often too wide as too narrow.", "r²SCAN+U can choose the wrong magnetic order, or give one to a crystal that really has none."], "caution": "Some of these results are doubtful; see the notes after them.", "structure": {"cell": {"a": 5.003, "b": 8.111, "c": 8.898, "beta": 121.82}, "sites": [["Li", "4e", 0.0076, 0.1327, 0.6029], ["Fe", "2a", 0, 0, 0], ["S", "4e", 0.3335, 0.6998, 0.2977], ["O", "4e", 0.1799, 0.5841, 0.1495], ["O", "4e", 0.1947, 0.6318, 0.7403], ["O", "4e", 0.2827, 0.6523, 0.4411], ["O", "4e", 0.3249, 0.205, 0.1329]], "relaxed_in": "r²SCAN+U (U = 2.5 eV on Fe)", "starting_structure": "a calculated one from the Materials Project"}, "values": {"conductivity_W_per_m_K": null}, "ground_state": {"method": "r²SCAN+U", "program": "dft", "energy_above_hull_meV_per_atom": 2, "magnetic_order": "antiferromagnetic"}, "notes_on_the_results": {"notes": ["Those differ slightly, which adds to the error of any difference between the runs, and can by itself fail a check.", "The conductivity isn't settled, since at 600 K the calculated widths of its phonons are on average 8.3% of their frequencies, and we trust this perturbation theory only up to 8%. Without four-phonon scattering, whose calculated rates are unsure once they are so high, the mean width would be 4.6%. The fitted force constants give no imaginary phonon.", "The solution itself came to 1.40 W/(m K), as a mean over directions. That and the figures below may be far off, and count as no values. In our tests, crystals that were too anharmonic mostly came out at 0.4 to 0.9 times their measured conductivities, but CuI at 4 times. The force constants were fitted to the forces in 70 randomly displaced supercells, with Born charges found by perturbation theory with PBEsol+U, on the crystal as relaxed in that, with a U of 3.5 eV on Fe.", "By direction, the solution came to 1.51 W/(m K) along a, 1.33 along b and 1.47 along c, and its principal values are 1.31, 1.33 and 1.55. The lowest lies 24° from the normal to a and b.", "The heat capacity is 3.02 MJ/(m³ K). In displacements as large as classical thermal motion's, the cubic forces are 19% of the harmonic ones. The strongest bonds set that figure, which says little of a loosely held atom. Over all the modes, most of which carry little heat, the phonons' widths are on average 8.3% of their frequencies, and would be 4.6% without four-phonon scattering. Four-phonon collisions make 33% of the scattering of those that carry the heat.", "Half of the heat is carried by phonons below 63 cm⁻¹, and nine tenths below 204, in a spectrum that reaches 1243 and whose widest gap runs from 666 to 999. Half is carried by free paths of over 3.9 nm, in modes that hold 1.0% of the heat capacity. Half is carried by phonons that are faster than 2.8 km/s, and half by those that live longer than 1.3 ps. These medians follow whichever modes still carry the heat, so more scattering can raise them.", "By frequency, in steps of 50 cm⁻¹ from zero, the shares of the heat are 35, 40, 9, 6, 2, 1, 0, 1, 1 and 1%, with 4% above 500. By branch, counted from the lowest at each wavevector, the first 6 carry 25, 24, 20, 5, 3 and 2%, and the other 72 together 22%.", "These are the 8 modes with the largest shares of the heat on this mesh of 225 wavevectors, each with its number of equivalent wavevectors, its frequency, speed and lifetime, and their joint share: branch 3 at q = (1/9, 1/5, −1/5), ×4, 65 cm⁻¹, 5.2 km/s, 2.0 ps, 2.6%; branch 3 at q = (0, 1/5, 0), ×2, 40 cm⁻¹, 4.9 km/s, 3.5 ps, 2.5%; branch 1 at q = (0, 1/5, 0), ×2, 24 cm⁻¹, 2.8 km/s, 9.5 ps, 2.2%; branch 3 at q = (1/9, 0, −1/5), ×2, 46 cm⁻¹, 5.3 km/s, 2.7 ps, 2.1%; branch 3 at q = (0, 0, 1/5), ×2, 41 cm⁻¹, 4.6 km/s, 3.2 ps, 2.0%; branch 2 at q = (0, 1/5, 0), ×2, 29 cm⁻¹, 3.5 km/s, 5.3 ps, 1.9%; branch 3 at q = (1/9, 0, 0), ×2, 48 cm⁻¹, 5.4 km/s, 2.2 ps, 1.8%; branch 1 at q = (1/9, 1/5, 0), ×4, 32 cm⁻¹, 2.9 km/s, 4.3 ps, 1.8%. The modes nearest Γ also stand for the longer waves that the mesh misses, so their shares, and those of the lowest frequencies, depend on the mesh. The four-phonon rates are sampled at random, so the lifetime and share of a mode that is scattered mostly that way can be far off.", "It would be 36% higher without four-phonon scattering, the same with one isotope of each element, and the same by relaxation times, which treat every collision as resisting the flow. Tunnelling between modes gives 45% of it, or 0.63 W/(m K), which is left out of the shares of the heat above. Our own correction for the longest sound waves, which phono3py's mesh samples poorly, gives 8% of the conductivity. In grains of 100 nm, whose walls scatter every phonon, it is 1.34 W/(m K), or 96% as much. That includes 0.63 W/(m K) of tunnelling, which was calculated again with the walls' scattering added to the modes' widths. Of the heat in those grains, tunnelling aside, half is carried below 65 cm⁻¹ and nine tenths below 219, and the lowest three branches carry 67%. With tunnelling, the conductivity within such a grain is 1.46 W/(m K) along a, 1.27 along b and 1.41 along c. Tunnelling isn't calculated again for the mean values without four-phonon scattering and with one isotope of each element, but is held at 0.63 W/(m K).", "By the fitted force constants, the lowest optical mode at Γ is 75 cm⁻¹, with 60% of its kinetic energy on O (32% on O3 and 24% on O4), 25% on Fe and 13% on S; and the lowest mode of the waves that double the cell, at q = (1/2, 0, 0), is 46 cm⁻¹, moving the atoms mostly along c, with 61% of its kinetic energy on O (26% on O1 and 22% on O3), 22% on S and 10% on Fe. A mode can be low because its atoms are heavy, so these shares needn't show which atom is held most loosely.", "At 600 K its phonons are strongly damped. Heat then also shifts their frequencies, which is left out, and can change the value by a third or more.", "A separate calculation of its harmonic spectrum, by frozen waves, found no imaginary mode at its own wavevectors."]}, "run_times": {"this_property": ["Drawing of randomly displaced supercells: 2 s on 4 vCPUs (AMD EPYC).", "r²SCAN+U single point, 66 runs (spin-polarised): from 41 s (104 atoms, 4 k-points) to 10 min (130 atoms, 2×2×2 k-mesh) on 16 vCPUs, summing to 2.1 h.", "r²SCAN+U single point, 6 runs (spin-polarised): from 8.4 min (78 atoms, 6 k-points) to 35 min (130 atoms, 2 k-points) on 16 vCPUs, summing to 2.1 h.", "r²SCAN+U single point, 2 runs (130 atoms, 4 k-points, spin-polarised): 21 to 29 min each on 32 vCPUs.", "r²SCAN+U single point, with its SCF unconverged, 2 runs (130 atoms, 4 k-points, spin-polarised): 10 to 14 min each on 16 vCPUs (AMD EPYC).", "PBEsol+U single point, 3 runs (26 atoms, spin-polarised): from 14 s (36 k-points) to 28 s (144 k-points) on 16 vCPUs (AMD EPYC), summing to 60 s.", "PBEsol+U search for the lowest filling of the orbitals (26 atoms, 12 k-points, spin-polarised, light settings): 75 s on 4 vCPUs (AMD EPYC).", "PBEsol+U relaxation (26 atoms, 36 k-points, spin-polarised, 7 steps): 24 s on 16 vCPUs (AMD EPYC).", "PBEsol+U single point with band energies, 2 runs (26 atoms, 144 k-points, spin-polarised): 25 s (bands at 74 k-points) and 29 s (bands at 169 k-points) on 16 vCPUs (AMD EPYC).", "PBEsol+U DFPT permittivity and Born charges with their ground state (26 atoms, 36 k-points, further k-points of its own for the field's response, spin-polarised): 2.2 min on 16 vCPUs (AMD EPYC).", "phono3py and FourPhonon, phonon Boltzmann transport with three-phonon scattering and randomly sampled four-phonon processes, after a fit of force constants to given forces (26 atoms, 225 three-phonon q-points): 6.3 min on 16 vCPUs (AMD EPYC).", "Together these used 103 vCPU-hours."]}}